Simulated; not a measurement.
{"formula": "Au6Zn2Ge", "space_group": "C2/m", "property": "plasma frequency and Fermi velocity", "method": {"name": "r²SCAN", "program": "The DFT code and BoltzTraP2 26.3.1", "known_error": "In our tests on 28 metals, its plasma frequencies missed the measured ones by 13% in the median and were mostly too high, most of all in the magnets Fe and FeSn, at 1.7 and 2.6 times the measured."}, "notes": ["BoltzTraP2 interpolated the bands from 7641 irreducible k-points. The sums over the Fermi surface are at 300 K, without spin–orbit coupling. The plasma frequency is Drude's, unscreened. All electrons are taken to have one mean free path λ, which isn't calculated. Correlations that make electrons heavier are left out."], "values": {"plasma_frequency_eV": 6.36, "rms_fermi_velocity_1e5_m_per_s": 9.88, "resistivity_times_mean_free_path_1e-16_ohm_m2": 12.6, "lowest_plasma_frequency_eV": 5.9, "highest_plasma_frequency_eV": 6.77, "resistivity_times_mean_free_path_along_best_axis_1e-16_ohm_m2": 11.9, "resistivity_times_mean_free_path_along_worst_axis_1e-16_ohm_m2": 13.6}, "structure": {"cell": {"a": 9.499, "b": 4.024, "c": 8.213, "beta": 101.28}, "sites": [["Au", "4i", 0.0304, 0, 0.3225], ["Au", "4i", 0.3435, 0, 0.0884], ["Au", "4i", 0.3432, 0, 0.4369], ["Zn", "4i", 0.2885, 0, 0.7529], ["Ge", "2a", 0, 0, 0]], "relaxed_in": "r²SCAN", "starting_structure": "a calculated one from the Alexandria database"}, "ground_state": {"method": "r²SCAN", "program": "dft", "energy_above_hull_meV_per_atom": 90, "magnetic_order": "none"}, "notes_on_the_results": {"notes": ["The plasma frequency is 6.77 eV at 8° from c, 6.37 along b and 5.90 at 8° from the normal to the bc plane, with a root mean square of 6.36. On their own k-mesh, these sums have 0.27 states per eV and atom at the Fermi level.", "The resistivity times λ is 11.9 × 10⁻¹⁶ Ω m² at 5° from c, 12.3 along b and 13.6 at 5° from the normal to the bc plane, with a harmonic mean of 12.6."]}, "run_times": {"this_property": ["r²SCAN single point with band energies, 17 runs (9 atoms, 300 k-points): from 12 s (bands at 134 k-points) to 46 s (bands at 1,092 k-points) on 16 vCPUs, summing to 6.4 min.", "BoltzTraP2, band interpolation and Boltzmann transport, 4 runs (9 atoms, 5 bands): from 10 s (134 irreducible k-points) to 50 s (2,896 irreducible k-points) on 4 vCPUs (AMD EPYC), summing to 87 s.", "BoltzTraP2, band interpolation and Boltzmann transport (9 atoms, 5 bands, 7,641 irreducible k-points): 3.1 min on 32 vCPUs (AMD EPYC).", "Together these used 3.5 vCPU-hours."]}}